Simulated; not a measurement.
{"formula": "Cs3CeNp3S8", "space_group": "R-3m", "property": "band gap", "method": {"name": "HSE06, without phonons or spin–orbit coupling", "program": "dft"}, "notes": ["HSE06 exaggerates a metal's splitting of the spins, and can make a half-metal of one that really has no such gap, or no moments.", "The calculation keeps the crystal's symmetry, so it could miss a gap that needs orbitals or charges to order, or atoms to pair.", "The remaining notes are on the crystal's structure and ground state.", "r²SCAN leaves the 4f electron of trivalent Ce at the Fermi level, which can make an insulator a metal. A partly filled 4f shell has several states in r²SCAN, and a calculation can end in one that is up to 0.1 eV per atom above the lowest.", "A partly filled 5f shell has several states in r²SCAN, and a calculation can end in one that is up to 0.1 eV per atom above the lowest, with another gap and another ranking of the magnetic orders.", "The ground state's moments on neptunium are the spins alone, without the orbital moments that spin–orbit coupling brings. The real moments on neptunium, and their order, may be quite different, or they may vanish.", "r²SCAN+rVV10 can give a metal moments that are too large, or that the real one lacks, and can choose the wrong order."], "caution": "Some of these results are doubtful; see the notes after them.", "values": {"band_gap_eV": 0.0, "gap_of_one_spin_eV": 3.44}, "structure": {"cell": {"a": 8.25, "c": 24.298}, "sites": [["Cs", "9d", 0.5, 0, 0.5], ["Ce", "3a", 0, 0, 0], ["Np", "9e", 0.5, 0, 0], ["S", "6c", 0, 0, 0.2728], ["S", "18h", 0.1654, 0.8346, 0.6062]], "relaxed_in": "r²SCAN+rVV10", "starting_structure": "a calculated one from the Alexandria database"}, "ground_state": {"method": "r²SCAN+rVV10", "program": "dft", "energy_above_hull_meV_per_atom": 4, "band_gap_eV": 0.0, "band_gap_with_spin_orbit_eV": 0.0, "magnetic_order": "ferromagnetic", "kind_of_order_is_decided_in_this_method": false}, "notes_on_the_results": {"notes": ["It is a half-metal in HSE06: the minority spin has a gap of 3.44 eV, with the Fermi level about 1.7 eV above the gap's lower edge.", "HSE06's state is the lower of two that were found with the d or f orbitals filled differently, by 24 meV per atom.", "In r²SCAN+rVV10 it is a half-metal too.", "The remaining notes are on the crystal's structure and ground state.", "The magnetic order is undecided, since the lowest states are too close to rank with confidence.", "The ground state's Fermi level lies about 0.2 eV below a gap of about 0.5 eV, with 1 hole between them for every 15 atoms. r²SCAN puts the filled 5f levels of neptunium too high and the empty ones too low, which can close a gap, and then makes its magnetic order unreliable."], "on_the_method": {"known_error": "In our tests HSE06 and r²SCAN disagreed on which magnets are half-metals, as on Co₂MnSi and Co₂FeSi, and we have no test of one spin's gap against measurement."}}, "run_times": {"this_property": ["HSE06 single point with band energies (15 atoms, 50 k-points, bands at 5 k-points, spin-polarised): 52 min on 16 vCPUs (Intel Xeon).", "HSE06 single point with band energies (15 atoms, 50 k-points, bands at 5 k-points, spin-polarised): 14 min on 32 vCPUs (Intel Xeon).", "PBEsol+U single point, 2 runs (15 atoms, 9 k-points, spin-polarised): 32 s to 4.3 min each on 4 vCPUs (Intel Xeon).", "PBEsol+U search for the lowest filling of the orbitals (15 atoms, 9 k-points, spin-polarised, light settings): 89 s on 4 vCPUs (Intel Xeon).", "Together these used 22 vCPU-hours."]}}